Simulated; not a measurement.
{"formula": "SrPdSb2", "space_group": "Cmcm", "property": "Bader charges", "method": {"name": "r²SCAN+rVV10, with Bader's analysis of the density", "program": "our DFT code", "known_error": "In our tests on over 100 crystals, our DFT code's and VASP's mean charges of an element differed by 0.01 e in the median, and by about 0.3 e at most, in perchlorates, where our DFT code's match a calculation with all the electrons."}, "notes": ["Sites are numbered by element in the order of the structure's list, and are given only where an element's atoms differ by 0.05 e or more.", "A Bader charge is not an oxidation state: in a salt it's usually smaller, and in an alloy it also counts how the atoms share the space.", "Our own script averages the atoms' charges, and gives any maximum of the density on a bond between two like atoms of a non-metal or metalloid to those atoms.", "Electrons between the atoms, as in an electride, count as an atom's unless the density has a maximum there.", "The values leave out spin–orbit coupling."], "structure": {"cell": {"a": 4.649, "b": 18.367, "c": 4.981}, "sites": [["Sr", "4c", 0, 0.1063, 0.25], ["Pd", "4c", 0, 0.3179, 0.25], ["Sb", "4c", 0, 0.4608, 0.25], ["Sb", "4c", 0, 0.7456, 0.25]], "relaxed_in": "r²SCAN+rVV10", "starting_structure": "a calculated one from the Alexandria database"}, "values": {"mean_charges_e": {"Sr": 1.43, "Pd": -0.7, "Sb": -0.37}, "charges_of_unlike_sites_e": {"Sb1": -0.67, "Sb2": -0.07}, "mean_basin_volumes_Å3": {"Sr": 20.5, "Pd": 22.7, "Sb": 31.6}}, "ground_state": {"method": "r²SCAN+rVV10", "program": "our DFT code", "energy_above_hull_meV_per_atom": 18, "magnetic_order": "none"}, "run_times": {"this_property": ["Our DFT code, r²SCAN+rVV10 single point with Bader charges (8 atoms, 450 k-points): 15 s on 16 vCPUs (AMD EPYC)."]}}